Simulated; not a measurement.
{"material": "amorphous Ge₃₇S₅₀Se₁₃", "nominal_atomic_percent": {"Ge": 37.0, "S": 50.0, "Se": 13.0}, "how_its_cells_were_made": "A learned potential (a NEP) cooled 6 melts of about 100 atoms (starting temperature 1200 K) at 0.7 K/ps, under 0.3 GPa, and another, PET-MAD, annealed them. VASP, in r²SCAN+rVV10 without spin, then relaxed each glass's atoms and volume at 0 K. The melts were cooled under a load, which was chosen to bring six trial glasses near their measured densities. So fast a quench leaves more disorder than a real glass has, and the composition may really crystallise or unmix.", "cell": "Number 1 of 6. One cell's values scatter about the glass's.", "atoms_in_the_cell": {"Ge": 37, "S": 50, "Se": 13}, "structure": {"method": "A learned potential's quench, last relaxed in r²SCAN+rVV10 by our DFT code.", "cubic_cell_side_angstrom": 13.869, "positions_angstrom": {"Ge": [[2.94, 12.62, 2.6], [12.39, 1.72, 1.72], [0.22, 3.23, 13.11], [5.17, 1.35, 1.61], [10.72, 9.66, 10.58], [12.82, 1.31, 7.58], [2.13, 11.1, 5.72], [3.8, 3.84, 13.29], [7.95, 3.02, 4.42], [10.91, 2.1, 12.82], [9.19, 10.84, 2.1], [3.85, 8.02, 6.31], [4.96, 3.5, 10.04], [0.66, 12.55, 9.22], [4.9, 8.74, 12.47], [0.3, 0.06, 4.55], [6.82, 6.92, 4.75], [2.3, 6.94, 0.05], [4.15, 10.87, 8.51], [7.32, 0.05, 5.6], [0.69, 4.4, 8.5], [12.21, 7.29, 9.37], [12.18, 5.07, 6.63], [13.1, 7.48, 1.44], [7.37, 5.59, 11.91], [9.85, 7.51, 3.09], [8.23, 10.43, 4.87], [1.04, 10.12, 0.66], [5.54, 2.25, 4.02], [9.39, 12.25, 12.62], [8.08, 8.4, 13.05], [4.73, 4.53, 6.52], [7.03, 2.3, 12.55], [10.46, 1.42, 5.39], [7.16, 10.57, 10.56], [12.52, 5.09, 3.06], [2.46, 10.9, 11.47]], "S": [[3.54, 6.15, 7.5], [1.29, 12.26, 1.13], [10.44, 2.57, 1.35], [8.76, 13.81, 11.35], [0.09, 11.86, 5.36], [0.09, 0.91, 9.41], [2.2, 0.62, 3.54], [11.24, 6.13, 1.44], [6.08, 8.12, 0.35], [0.14, 6.65, 13.46], [6.19, 8.57, 10.61], [5.16, 0.34, 5.19], [5.27, 9.54, 7.12], [11.24, 13.76, 7.06], [8.99, 10.36, 9.32], [13.31, 1.0, 13.71], [9.73, 12.66, 0.96], [2.12, 13.0, 10.96], [8.2, 8.36, 5.81], [12.1, 3.43, 8.23], [11.25, 11.08, 12.18], [12.18, 4.0, 12.29], [2.71, 9.63, 9.65], [4.87, 12.99, 1.61], [4.41, 2.84, 7.96], [7.55, 10.89, 12.76], [0.42, 5.37, 6.33], [0.04, 6.79, 3.4], [6.88, 5.21, 6.25], [4.2, 10.82, 12.84], [5.77, 1.58, 10.87], [4.74, 7.57, 4.3], [9.64, 8.93, 1.04], [7.16, 1.08, 0.52], [10.29, 10.82, 4.06], [3.49, 1.78, 0.17], [3.0, 3.85, 11.2], [6.03, 4.22, 13.46], [7.11, 10.7, 2.98], [0.37, 1.81, 5.92], [3.51, 10.98, 3.99], [3.05, 5.12, 1.08], [11.01, 6.69, 7.57], [0.69, 9.88, 12.35], [0.21, 6.27, 9.83], [6.24, 5.26, 9.9], [12.41, 9.53, 9.13], [2.96, 12.42, 7.36], [3.89, 3.72, 4.61], [12.88, 9.67, 1.5]], "Se": [[3.32, 7.14, 11.82], [8.15, 1.95, 6.77], [10.86, 4.69, 4.68], [7.74, 11.86, 6.68], [8.66, 0.49, 3.71], [5.73, 12.23, 9.66], [10.69, 7.37, 11.23], [1.64, 8.85, 6.24], [0.1, 3.41, 2.34], [7.75, 6.21, 2.72], [8.88, 3.51, 11.78], [12.2, 13.78, 3.26], [2.66, 8.67, 1.62]]}}, "density": {"method": "The volume that VASP's r²SCAN+rVV10 gave after the learned potential's quench.", "known_error": "It was about 4% under the measured density in 32 chalcogenide glasses and films.", "g_per_cm3": 3.31}, "thermal_conductivity": {"method": "Calculated by the harmonic theory of Allen and Feldman, in r²SCAN+rVV10 without spin, by our plane-wave PAW DFT code. That relaxed the cell's atoms again at its volume, to 0.003 eV/Å, and found its force constants by perturbation theory, at 300 eV and Γ. They were interpolated to 4×4×4 wavevectors, with the long-ranged forces of the Born charges. A mode's diffusivity sums its couplings to the others by the heat flux, and we gave that sum's delta function a Gaussian's standard deviation of 0.55 meV, which is four spacings of the lower half of the modes. The modes have Bose–Einstein statistics, and the structure is frozen at every temperature. Anharmonicity, the long free paths of sound waves, any electrons' heat and a film's interfaces are left out.", "known_error": "It usually reads low, and it failed its check on changes. For about 35 chalcogenide glasses and films at room temperature, it gave a median of about 0.75 of the measured value, and 0.6 to 1.15 for eight in ten. Most bulk selenides read about 0.7, as did Ge₂Sb₂Te₅, the best-measured film, while one laboratory's films and two Te-rich glasses mostly read high. It followed the changes among bulk Ge–Ga–Se glasses, but among like tellurides it did worse than assuming none. Other temperatures are unchecked, and many such glasses soften or crystallise below 600 K.", "at_300_k_w_per_m_k": 0.218, "along_x_y_and_z_at_300_k_w_per_m_k": [0.193, 0.249, 0.211], "by_temperature_w_per_m_k": {"100 K": 0.177, "150 K": 0.197, "200 K": 0.208, "250 K": 0.214, "300 K": 0.218, "400 K": 0.222, "500 K": 0.224, "600 K": 0.225}}, "dielectric_response": {"method": "Perturbation theory in r²SCAN+rVV10 by our DFT code, on one shifted k-point, with the ions' part from the harmonic modes at Γ. One soft mode can dominate that part in a cell.", "known_error": "These weren't checked against measurements, and defect levels in a quenched cell's gap can inflate them. In 99 chalcogenide cells the electronic constant was a median 6% above that of a method in VASP, and the static one 9%.", "electronic_dielectric_constant": 5.61, "static_dielectric_constant": 12.3, "mean_born_charges_e": {"Ge": 2.49, "S": -1.53, "Se": -1.18}}, "run_times": ["r²SCAN+rVV10 relaxation, perturbation theory with a field and Allen–Feldman sums in our DFT code (100 atoms): 699 s on 16 vCPUs (AMD EPYC)."]}